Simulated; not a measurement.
{"formula": "Ba6P2NBr3", "space_group": "C2/m", "property": "relaxed structure and formation energy", "method": {"name": "r²SCAN+rVV10", "program": "dft"}, "notes": ["A learned potential took the relaxation's first steps, and DFT finished it. No distortion of lower symmetry was looked for, except any that an order of spins or orbitals brings, so the crystal may be unstable against one.", "The hull is built from a list of measured and predicted phases of these elements, in the same method. Most of those were relaxed by a learned potential and then loosely by DFT, which in a few left the potential's cell as it was.", "A label such as Ba1 counts that element's sites, in the structure's order.", "Our list of phases has no other structure of this formula, so none was compared.", "The gap in r²SCAN+rVV10 is typically 20 to 30% too narrow, by our tests."], "values": {"formation_energy_eV_per_atom": -1.708, "energy_above_hull_meV_per_atom": 25, "cohesive_energy_eV_per_atom": 4.18, "band_gap_eV": 1.41, "gap_is_direct": true, "least_direct_gap_eV": 1.41, "density_g_per_cm3": 4.62, "volume_Å3_per_atom": 34.11, "magnetic_order": "none", "dimensions_of_bonding": 3, "is_polar": false, "nearest_neighbours_Å": {"Ba–N": 2.84, "Ba–P": 3.14, "Ba–Br": 3.4}, "neighbours": {"Ba1": "1 N at 2.84 Å, 2 P at 3.14 Å and 3 Br (2 at 3.45 and 1 at 3.67 Å) [BaNP₂Br₃ octahedron, angles 79 to 97°]", "Ba2": "1 N at 2.85 Å, 2 P at 3.14 and 3.15 Å and 3 Br (1 at 3.40, 1 at 3.41 and 1 at 3.60 Å) [BaNP₂Br₃ octahedron, angles 78 to 98°]", "P": "6 Ba (4 at 3.14 and 2 at 3.15 Å)", "N": "6 Ba (2 at 2.84 and 4 at 2.85 Å)", "Br1": "6 Ba (4 at 3.40 and 2 at 3.67 Å)", "Br2": "6 Ba (2 at 3.41, 2 at 3.45 and 2 at 3.60 Å)"}, "shortest_distances_of_other_pairs_Å": {"Ba–Ba": 3.96}, "lowest_mixture_of_other_formulas": [{"formula": "Ba2PBr", "space_group": "R-3m", "share_of_atoms": 0.667, "formation_energy_eV_per_atom": -1.852, "structure_is_by_analogy": true}, {"formula": "Ba2NBr", "space_group": "R-3m", "share_of_atoms": 0.333, "formation_energy_eV_per_atom": -1.494, "structure_is_from": "the Materials Project"}], "energy_above_that_mixture_meV_per_atom": 25}, "structure": {"cell": {"a": 7.765, "b": 13.457, "c": 8.258, "beta": 108.42}, "sites": [["Ba", "4i", 0.2348, 0, 0.7975], ["Ba", "8j", 0.2204, 0.1523, 0.2037], ["P", "4g", 0, 0.3337, 0], ["N", "2a", 0, 0, 0], ["Br", "2d", 0, 0.5, 0.5], ["Br", "4h", 0, 0.1719, 0.5]], "relaxed_in": "r²SCAN+rVV10", "before_relaxation": {"source": "a calculated one from the Alexandria database", "space_group": "C2/m", "cell": {"a": 7.87, "b": 13.64, "c": 8.41, "beta": 108.27}, "sites": [["Ba", "4i", 0.2382, 0, 0.8005], ["Ba", "8j", 0.2208, 0.1534, 0.2015], ["P", "4g", 0, 0.3333, 0], ["N", "2a", 0, 0, 0], ["Br", "2d", 0, 0.5, 0.5], ["Br", "4h", 0, 0.1687, 0.5]]}}, "notes_on_the_results": {"notes": ["Through its 2 P, 1 N and 3 Br, each Ba shares edges with 12 Ba, and corners with 6 Ba (Ba–N/P/Br–Ba 171 to 180°).", "The formation energy is relative to bcc Ba, black P (measured enthalpies usually start from red P or else from white P, which lies higher), N₂ molecules and solid Br₂.", "No moments survive from a start with parallel spins.", "The band gap is direct, at the zone-boundary point k = (0, 1, 0). Here k is in the reciprocal axes of the conventional cell."], "on_the_method": {"known_error": "On compounds with a large volume per atom in our tests, it missed measured formation enthalpies by 0.06 eV per atom and volumes by 1.7% on average. Its competing phases and elements may have used any of our builds. Put on one zero, their energies agreed within 0.13 meV per atom in nine of ten, but about one magnetic run in fifty ended in another state."}}, "run_times": {"relaxation_and_ground_state": ["The learned potential PET-MAD, first guess at the structure, which DFT may not use (12 atoms): 14 s on 4 vCPUs (Intel Xeon).", "r²SCAN+rVV10 single point (12 atoms, 3×3×3 k-mesh, spin-polarised): 23 s on 4 vCPUs (Intel Xeon).", "r²SCAN+rVV10 single point (12 atoms, 100 k-points): 10 s on 16 vCPUs (Intel Xeon).", "r²SCAN+rVV10 relaxation (12 atoms, 3×3×3 k-mesh, 5 steps): 7 s on 16 vCPUs (Intel Xeon).", "r²SCAN+rVV10 single point with band energies, 2 runs (12 atoms, 3×3×3 k-mesh): 11 s (bands at 52 k-points) and 14 s (bands at 81 k-points) on 16 vCPUs (Intel Xeon).", "r²SCAN+rVV10 single point with band energies (12 atoms, 3×3×3 k-mesh, bands at 15 k-points): 20 s on 4 vCPUs (Intel Xeon).", "Together these used 15 vCPU-minutes."]}}